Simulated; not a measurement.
{"formula": "TaNiGa", "space_group": "F-43m", "property": "phonon spectrum", "method": {"name": "harmonic phonons by finite displacements in r²SCAN", "program": "Our DFT code for the forces and phonopy 4.13 for the interpolation, with our own scripts for the force constants and sums", "known_error": "In our tests of r²SCAN on insulators without moments, the highest optical frequency at Γ, without any longitudinal shift, was typically 1.3% from the measured one (91 crystals) and the entropy at 298 K 1.2% (62), with nine in ten within about 6 and 4%, but one soft polar mode was 30% too low."}, "notes": ["The force constants are from frozen waves at 6 distinct wavevectors, on a superlattice that is at least 11 Å across.", "The LO–TO splitting is from Born charges and ε∞ found by perturbation theory in our DFT code with r²SCAN.", "The optical frequencies at Γ are without the shift of the longitudinal modes.", "The sums over the modes are given whether or not the crystal survives to each temperature, and leave out anharmonicity and thermal expansion.", "An instability between the calculated wavevectors could be missed, as could a weak one to a uniform strain.", "The Debye temperature is that of a Debye spectrum with the same mean frequency, and can lie far from the usual one, which rests on the sound waves.", "The dispersion's lines are in the reciprocal axes of the conventional cell, and run from Γ up to the wave that doubles the primitive cell. A point with * is interpolated, which is least sure for the lowest branches, and can make a real mode imaginary. At ζ = 0 the longitudinal modes have their shift for that direction.", "The values leave out spin–orbit coupling.", "The remaining notes are on the crystal's structure and ground state.", "In an intermetallic compound, boride, carbide or silicide of a transition metal, the gap in r²SCAN can be too wide as well as too narrow.", "With spin–orbit coupling a gap in r²SCAN is usually too narrow, so it needn't be nearer the real one than the gap without."], "values": {"has_imaginary_modes": false, "highest_frequency_cm-1": 305, "optical_frequencies_at_gamma_cm-1": [203, 203, 203, 274, 274, 274], "highest_longitudinal_frequency_at_gamma_cm-1": 305, "frequencies_at_zone_boundary_cm-1": {"L": [113, 113, 167, 183, 183, 205, 271, 271, 282], "X": [115, 125, 125, 184, 184, 234, 264, 264, 287]}, "dispersion_cm-1": {"(ζ, 0, 0)": {"ζ = 0": [0, 0, 0, 203, 203, 206, 274, 274, 305], "ζ = 1/4*": [45, 45, 73, 200, 202, 202, 272, 272, 304], "ζ = 1/2": [83, 83, 126, 191, 198, 198, 269, 269, 302], "ζ = 3/4*": [113, 113, 126, 190, 190, 215, 265, 265, 294], "ζ = 1": [115, 125, 125, 184, 184, 234, 264, 264, 287]}, "(ζ, ζ, 0)": {"ζ = 0": [0, 0, 0, 203, 203, 206, 274, 274, 305], "ζ = 1/4*": [56, 62, 105, 196, 198, 204, 271, 274, 300], "ζ = 1/2": [107, 108, 153, 182, 197, 204, 266, 271, 288], "ζ = 3/4*": [115, 129, 136, 178, 194, 227, 261, 266, 283], "ζ = 1": [115, 125, 125, 184, 184, 234, 264, 264, 287]}, "(ζ, ζ, ζ)": {"ζ = 0": [0, 0, 0, 203, 203, 206, 274, 274, 305], "ζ = 1/8*": [36, 36, 68, 202, 202, 204, 274, 274, 302], "ζ = 1/4*": [71, 71, 126, 196, 196, 198, 273, 273, 296], "ζ = 3/8*": [100, 100, 161, 188, 188, 198, 271, 271, 287], "ζ = 1/2": [113, 113, 167, 183, 183, 205, 271, 271, 282]}}, "density_of_states": {"bin_width_cm-1": 20, "percent_of_modes": [0, 0, 1, 2, 4, 13, 8, 6, 2, 22, 8, 3, 1, 22, 10, 1]}, "mean_frequency_cm-1": 196, "mean_frequency_by_element_cm-1": {"Ta": 143, "Ni": 249, "Ga": 196}, "debye_temperature_of_the_mean_frequency_K": 376, "widest_gap_cm-1": 22, "branch_groups": [{"branches": 3, "range_cm-1": [0, 167], "kinetic_energy_percent": {"Ta": 76, "Ga": 16}}, {"branches": 3, "range_cm-1": [176, 234], "kinetic_energy_percent": {"Ga": 69, "Ta": 18, "Ni": 14}}, {"branches": 2, "range_cm-1": [256, 274], "kinetic_energy_percent": {"Ni": 74, "Ga": 18}}, {"branches": 1, "range_cm-1": [281, 305], "kinetic_energy_percent": {"Ni": 85, "Ga": 11}}], "zero_point_energy_meV_per_atom": 36.4, "vibrational_free_energy_meV_per_atom": {"50 K": 36, "100 K": 34, "200 K": 19, "298 K": -7, "600 K": -127, "1000 K": -345}, "vibrational_entropy_J_per_K_mol_atoms": {"50 K": 1.8, "100 K": 8.0, "200 K": 20.3, "298 K": 29.1, "600 K": 45.8, "1000 K": 58.4}, "isochoric_heat_capacity_J_per_K_mol_atoms": {"50 K": 4.8, "100 K": 13.6, "200 K": 20.9, "298 K": 23.0, "600 K": 24.4, "1000 K": 24.8}, "isochoric_specific_heat_at_298_K_J_per_g_K": 0.223, "mean_on_site_force_constant_N_per_m": {"Ta": 245, "Ni": 225, "Ga": 166}, "rms_displacement_along_one_axis_at_298_K_Å": {"Ta": 0.056, "Ni": 0.059, "Ga": 0.063}, "rms_displacement_along_one_axis_at_0_K_Å": {"Ta": 0.027, "Ni": 0.036, "Ga": 0.037}}, "structure": {"cell": {"a": 5.699}, "sites": [["Ta", "4a", 0, 0, 0], ["Ni", "4c", 0.25, 0.25, 0.25], ["Ga", "4b", 0.5, 0.5, 0.5]], "relaxed_in": "r²SCAN", "starting_structure": "a calculated one from the Alexandria database"}, "ground_state": {"method": "r²SCAN", "program": "our DFT code", "energy_above_hull_meV_per_atom": 0, "magnetic_order": "none"}, "repeats": [{"of": "harmonic phonons", "report": ["VASP repeated the harmonic phonons with r²SCAN, on our DFT code's structure, at all its wavevectors. The Born charges and ε∞ are our DFT code's.", "Stability of the harmonic phonons in r²SCAN: no mode is imaginary at the wavevectors that were calculated, and the interpolation finds none between them, though it can miss a weak instability to a uniform strain.", "At Γ the optical modes are at 203 (×3) and 274 (×3) cm⁻¹. That is without the field of a longitudinal wave, with which the highest is 305 cm⁻¹. No mode elsewhere is higher.", "On the zone's boundary, where a wave doubles the cell, the lowest mode at each point is 113 cm⁻¹ at L and 115 cm⁻¹ at X. The softest has 76% of its kinetic energy on Ta and 17% on Ni, and moves the atoms mostly across the wavevector. Ta moves furthest.", "Branches, with each element's share of their kinetic energy: 3 from 0 to 167 cm⁻¹ (76% Ta, 16% Ga); 3 from 176 to 234 cm⁻¹ (69% Ga, 18% Ta, 14% Ni); 2 from 256 to 274 cm⁻¹ (74% Ni, 18% Ga); 1 from 282 to 305 cm⁻¹ (85% Ni, 11% Ga). The widest gap between them spans 22 cm⁻¹. The lowest gap runs from 167 to 176 cm⁻¹, and the frequency of its upper edge is 1.05 times that of its lower edge.", "The mean frequency is 196 cm⁻¹. By element it is 143 for Ta, 249 for Ni and 196 for Ga. At 298 K the root-mean-square displacement along one axis is 0.056 Å for Ta, 0.059 Å for Ni and 0.064 Å for Ga.", "The zero-point energy is 36.4 meV per atom, and the vibrational free energy, with it, is −7 meV per atom at 298 K, −127 at 600 K and −345 at 1000 K. At 298 K the entropy is 29.1 and the heat capacity at constant volume 23.0 J/(K·mol of atoms), which is 92% of 3R. These leave out anharmonicity and thermal expansion.", "For this check both codes moved the atoms by about 0.025 Å, and not the first run's 0.003, so our test by energy that the electrons kept their state is looser. VASP's energy at rest isn't tested, since the codes' energies can't be compared.", "VASP repeated the forces on our DFT code's structure."], "run_times": {"this_calculation": ["Our DFT code, r²SCAN single point, 2 runs (3 atoms, 12×12×12 k-mesh): 49 to 51 s each on 4 vCPUs (Intel Xeon).", "Our DFT code, r²SCAN single point, 12 runs: from 9 s (6 atoms, 864 k-points) to 60 s (12 atoms, 432 k-points) on 16 vCPUs, summing to 6.2 min.", "phonopy, phonon spectrum and thermal properties from given force constants (3 atoms): 2 s on 4 vCPUs (AMD EPYC)."]}}], "notes_on_the_results": {"notes": ["The zone's boundary is listed only where a wave doubles the cell. The softest mode there has 76% of its kinetic energy on Ta and 17% on Ni, and moves the atoms mostly across the wavevector. Ta moves furthest."]}, "run_times": {"this_property": ["Our DFT code, r²SCAN single point, 3 runs (3 atoms, 12×12×12 k-mesh): 7 to 31 s each on 4 vCPUs (AMD EPYC), summing to 69 s.", "Our DFT code, r²SCAN single point, 12 runs: from 16 s (6 atoms, 864 k-points) to 39 s (12 atoms, 432 k-points) on 16 vCPUs (AMD EPYC), summing to 5.4 min.", "Our DFT code, r²SCAN DFPT permittivity and Born charges with their ground state (3 atoms, 9×9×9 k-mesh, 13×13×13 k-mesh for the density and further k-points of its own for the field's response): 40 s on 4 vCPUs (AMD EPYC).", "phonopy, phonon spectrum and thermal properties from given force constants (3 atoms): 2 s on 4 vCPUs (Intel Xeon).", "phonopy, phonon density of states from given force constants (3 atoms): 1 s on 4 vCPUs (Intel Xeon).", "phonopy, phonon dispersion from given force constants (3 atoms): 1 s on 4 vCPUs (Intel Xeon).", "Together these used 94 vCPU-minutes."]}}